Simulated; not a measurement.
{"material": "amorphous Ta₉₃Al₇ oxide", "family": "amorphous high-κ oxides", "design": {"base": "Ta", "second": "Al", "second_percent": 7, "third": null, "third_percent": 0, "fourth": null, "fourth_percent": 0, "nitrogen": 0}, "nominal_atomic_percent": {"Al": 2.04, "O": 70.85, "Ta": 27.11}, "method": "One cell of this glass, which learned potentials quenched from the melt and DFT then relaxed. One cell's values scatter about the glass's. Springs kept the hot anions from pairing. So fast a quench leaves more disorder than a real glass has, and the composition may really crystallise or unmix. VASP then calculated the cells in r²SCAN+rVV10 at one k-point, without spin. A cell counts as relaxed if no force is over 0.15 eV/Å. A learned potential proposes how the ions follow a strain or a field, and directions in which it slides are pinned. That can leave one cell's modulus a fifth too high. The moduli are Voigt's averages, an upper bound. Neighbours are counted within 1.32 times the cation's usual distance to its three nearest anions, and their means are over the cations. The mean bond length averages each kind of bond's median. The formation energy is from the elements' crystals and molecules, whose runs had their own cutoff and k-meshes, with no correction. The electrons' responses are plain r²SCAN's. The spectrum is of independent electrons on a finer mesh, with the empty bands raised by HSE06's shift. Tauc's line is fitted where α is 30,000 to 200,000 per cm, and no gap is given where it ends well below the cells' lowest transitions. The index is at 633 nm, from ε∞ in a finite field, with that spectrum's dispersion.", "check_against_measurements": {"summary": "Against measurements on dense films and bulk glasses of oxides and oxynitrides, this method's mean error, and its root-mean-square error in a change, were: density 1% low and 5% (45 cases); Young's modulus 18% low and 21% (29 cases); index 1% high and 3% (34 cases); dielectric constant κ 3% low and 37% (76 cases); Tauc gap 13% low and 23% (31 cases, and 1 with no value). Over amorphous materials of all sorts, they were 1% high and 2% for 50 bond lengths, and 1% high and 13% for 53 coordination numbers. No formation energy or thermal conductivity was compared.", "properties": {"density": {"bar": "met", "least_change_taken_as_resolved": "12%"}, "Young's modulus": {"bar": "missed, with an error in a change of 21% (23% among films), against a bar of 11% and 64% for predicting no change", "least_change_taken_as_resolved": "26%"}, "refractive index": {"bar": "missed, with an error in a change of 4.1% among films, against a bar of 3.5% and 19% for predicting no change", "least_change_taken_as_resolved": "7%"}, "dielectric constant κ": {"bar": "missed, with an error in a change of 37% (45% among films), against a bar of 15% and 90% for predicting no change", "least_change_taken_as_resolved": "57%"}, "Tauc gap": {"bar": "missed, with an error in a change of 23%, against a bar of 9% and 39% for predicting no change", "least_change_taken_as_resolved": "26%"}, "mean bond length": {"bar": "missed, with an error in a change of 2.7% among films, against a bar of 2% and 22% for predicting no change", "least_change_taken_as_resolved": "4%"}, "mean coordination number": {"bar": "missed, with an error in a change of 13% (15% among films), against a bar of 10% and 69% for predicting no change", "least_change_taken_as_resolved": "17%"}}}, "atoms_in_the_cell": {"Al": 2, "O": 73, "Ta": 28}, "density_g_per_cm3": 7.351, "youngs_modulus_gpa": 99.904, "mean_coordination": 5.533, "mean_bond_length_angstrom": 1.951, "formation_energy_ev_per_atom": -3.039, "static_dielectric_constant": 17.097, "refractive_index": 2.09, "tauc_gap_ev": 4.692, "bulk_modulus_gpa": 66.63, "shear_modulus_gpa": 39.958, "electronic_dielectric_constant": 4.19, "hse06_gap_between_levels_at_gamma_ev": 4.589, "failures": [], "structure_from_the_learned_potential": {"cubic_cell_side_angstrom": 11.34, "positions_angstrom": {"Al": [[0.279, 1.76, 5.963], [1.35, 6.458, 5.997]], "O": [[9.557, 6.197, 8.44], [8.117, 4.38, 6.946], [8.981, 6.898, 0.096], [4.352, 2.466, 4.494], [10.035, 2.513, 5.903], [4.291, 9.767, 1.822], [2.946, 7.904, 3.268], [6.431, 2.326, 6.884], [1.489, 8.114, 6.485], [6.435, 2.593, 10.751], [7.593, 10.677, 9.146], [2.838, 7.672, 0.233], [10.649, 2.978, 3.103], [2.22, 1.528, 9.677], [3.669, 0.308, 3.411], [5.391, 5.205, 0.442], [1.44, 5.548, 2.047], [8.425, 7.137, 5.461], [0.537, 6.471, 4.406], [0.085, 11.281, 5.945], [4.272, 5.443, 2.865], [6.712, 11.258, 2.485], [7.708, 5.233, 1.976], [10.534, 8.614, 5.598], [5.662, 5.289, 8.596], [6.74, 9.228, 6.901], [7.959, 9.384, 1.361], [6.628, 6.522, 6.751], [0.341, 5.609, 7.08], [1.131, 2.495, 7.251], [9.767, 9.657, 10.744], [2.853, 5.825, 5.31], [2.375, 3.267, 2.761], [10.286, 10.115, 8.228], [7.997, 0.825, 5.445], [8.526, 0.733, 11.255], [4.577, 9.59, 8.353], [1.575, 9.989, 3.667], [3.359, 7.004, 7.965], [0.7, 7.324, 9.591], [7.319, 7.644, 9.018], [11.064, 0.744, 10.286], [7.646, 4.896, 10.019], [9.708, 7.934, 2.8], [0.822, 2.858, 0.452], [5.991, 7.724, 1.623], [5.545, 4.656, 5.692], [8.468, 3.24, 0.852], [1.073, 1.576, 4.401], [5.836, 9.068, 10.695], [1.52, 4.443, 9.166], [7.798, 9.537, 4.44], [3.611, 4.236, 7.193], [10.257, 4.867, 1.648], [5.528, 2.417, 1.921], [4.669, 7.689, 6.034], [7.56, 3.601, 4.304], [5.955, 0.138, 0.203], [0.142, 8.382, 1.013], [3.414, 9.943, 5.636], [6.477, 6.48, 4.057], [1.828, 10.363, 10.965], [5.365, 9.162, 4.137], [10.421, 4.656, 10.264], [8.972, 1.421, 8.278], [9.931, 10.977, 3.452], [1.8, 9.97, 7.951], [3.041, 1.35, 0.983], [3.741, 1.788, 7.351], [8.25, 1.757, 2.705], [3.962, 3.521, 9.782], [9.285, 5.29, 4.19], [0.599, 0.504, 1.717]], "Ta": [[5.974, 6.026, 2.13], [7.065, 1.486, 0.931], [0.162, 9.705, 6.922], [1.429, 8.494, 11.003], [9.073, 4.948, 0.137], [0.449, 0.087, 3.491], [2.518, 2.885, 8.432], [6.002, 9.76, 1.093], [8.111, 11.259, 3.816], [2.639, 6.142, 3.4], [4.779, 2.873, 6.215], [7.53, 5.272, 5.245], [3.599, 9.769, 3.665], [6.564, 8.266, 5.341], [5.581, 4.161, 10.267], [8.871, 3.636, 2.832], [0.693, 3.766, 1.995], [7.746, 5.945, 8.375], [0.138, 5.662, 8.926], [6.414, 9.329, 8.882], [10.083, 7.199, 4.409], [9.447, 11.319, 9.753], [9.511, 8.496, 0.864], [3.243, 8.922, 7.181], [4.596, 5.954, 6.993], [3.839, 1.992, 2.596], [8.397, 2.226, 6.743], [1.461, 0.873, 11.268]]}}, "structure_relaxed_by_dft": {"cubic_cell_side_angstrom": 11.241, "positions_angstrom": {"Al": [[0.257, 1.757, 5.912], [1.382, 6.388, 5.902]], "O": [[9.456, 6.15, 8.332], [8.02, 4.316, 6.873], [8.748, 6.942, 0.267], [4.401, 2.244, 4.45], [9.956, 2.553, 5.71], [4.17, 9.67, 1.782], [2.987, 7.779, 3.25], [6.393, 2.21, 6.85], [1.577, 8.05, 6.349], [6.345, 2.611, 10.609], [7.476, 10.692, 8.939], [2.789, 7.532, 0.292], [10.617, 2.843, 3.004], [2.21, 1.464, 9.558], [3.316, 0.296, 3.279], [5.363, 5.343, 0.366], [1.447, 5.552, 1.863], [8.351, 6.984, 5.46], [0.609, 6.307, 4.293], [0.082, 11.181, 5.906], [4.267, 5.343, 2.806], [6.408, 0.018, 2.607], [7.613, 5.152, 2.043], [10.474, 8.416, 5.605], [5.617, 5.13, 8.437], [6.599, 9.128, 6.862], [8.064, 9.704, 1.735], [6.487, 6.447, 6.653], [0.3, 5.607, 6.958], [1.028, 2.494, 7.239], [9.401, 9.589, 10.629], [2.895, 5.728, 5.266], [2.365, 3.345, 2.777], [10.183, 9.992, 8.164], [7.993, 0.729, 5.282], [8.405, 0.845, 11.044], [4.492, 9.473, 8.445], [1.507, 9.722, 3.8], [3.358, 6.907, 7.921], [0.712, 7.358, 9.432], [7.213, 7.564, 8.919], [10.983, 0.627, 10.227], [7.592, 4.879, 9.947], [9.626, 7.804, 2.826], [0.818, 2.817, 0.385], [6.15, 7.759, 1.705], [5.499, 4.513, 5.603], [8.383, 3.261, 0.853], [1.148, 1.589, 4.417], [6.05, 9.038, 10.748], [1.481, 4.443, 9.068], [7.787, 9.373, 4.437], [3.558, 4.125, 7.1], [10.166, 4.84, 1.698], [5.464, 2.523, 1.887], [4.556, 7.642, 5.91], [7.559, 3.416, 4.326], [5.853, 0.16, 0.233], [0.078, 8.451, 0.957], [3.477, 9.973, 5.632], [6.378, 6.42, 4.047], [1.974, 10.252, 10.872], [5.335, 9.111, 4.038], [10.354, 4.801, 10.274], [8.999, 1.408, 8.086], [9.963, 10.905, 3.453], [1.781, 9.84, 7.927], [3.058, 1.45, 0.914], [3.67, 1.691, 7.311], [8.214, 1.643, 2.58], [3.829, 3.547, 9.765], [9.225, 5.148, 4.172], [0.717, 0.41, 1.716]], "Ta": [[5.932, 6.019, 2.103], [6.94, 1.531, 0.891], [0.166, 9.591, 6.869], [1.456, 8.435, 10.896], [8.934, 5.016, 0.187], [0.569, 0.06, 3.518], [2.468, 2.864, 8.359], [5.945, 9.738, 1.283], [8.068, 11.041, 3.627], [2.596, 6.025, 3.304], [4.741, 2.733, 6.173], [7.425, 5.154, 5.179], [3.515, 9.677, 3.667], [6.508, 8.188, 5.29], [5.473, 4.18, 10.156], [8.844, 3.52, 2.814], [0.677, 3.768, 1.898], [7.642, 5.878, 8.27], [0.123, 5.681, 8.821], [6.342, 9.276, 8.879], [10.013, 7.023, 4.4], [9.309, 0.033, 9.595], [9.389, 8.562, 0.942], [3.261, 8.855, 7.121], [4.491, 5.88, 6.82], [3.777, 2.016, 2.56], [8.332, 2.156, 6.535], [1.468, 0.83, 11.158]]}}, "run_times": ["melt and quench on the learned potential PET-MAD-S 1.6 (with VASP's single points, to correct its pressure), 6 runs (103 atoms): 6,768 to 9,051 s each on 4 vCPUs (AMD EPYC).", "r²SCAN+rVV10 relaxation in VASP, 6 runs (103 atoms): 595 to 1,066 s each on 16 vCPUs (AMD EPYC, Intel Xeon).", "r²SCAN response to a field in VASP, 4 runs (103 atoms): 1,440 to 2,618 s each on 16 vCPUs (AMD EPYC, Intel Xeon).", "r²SCAN+rVV10 force constants in VASP, 4 runs (103 atoms): 413 to 723 s each on 16 vCPUs (AMD EPYC, Intel Xeon).", "r²SCAN+rVV10 elastic constants in VASP, 6 runs (103 atoms): 792 to 1,484 s each on 16 vCPUs (AMD EPYC, Intel Xeon).", "HSE06 levels in VASP, 4 runs (103 atoms): 305 to 425 s each on 16 vCPUs (AMD EPYC, Intel Xeon).", "r²SCAN optical spectrum in VASP, 4 runs (103 atoms): 471 to 1,078 s each on 16 vCPUs (AMD EPYC, Intel Xeon)."]}